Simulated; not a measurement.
{"material": "amorphous SiO₂/largely crystalline HfO₂ with an oxide layer of 75% P and 25% Zr", "family": "dipole layers between amorphous silica and largely crystalline hafnia", "design": {"dopant": "Zr", "codopant": "P", "share": 75}, "added_cations_1e14_per_cm2": {"P": 5.44, "Zr": 1.81}, "method": "Learned potentials made this structure. NEP89 quenched the two films, and PET-MAD relaxed them, and then, with every mass set to 25 u, melted the middle of the stack at 5000 K, held it at 3200 K for 4.5 ps, cooled it to 1400 K in 9 ps and then to 100 K, and relaxed it. r²SCAN at 500 eV (PAW, Γ point, dipole correction) then relaxed it for up to 12 steps, towards 0.12 eV/Å. Atoms tagged 0 stayed where the potentials put them, and those tagged 2 moved as one body. The undoped stacks' and crystalline oxides' values were calculated beforehand in the DFT code, with the same PAW files. A threshold shift is the vacuum step of a blank, which is the same stack with a layer of HfO₂, less this stack's. In trials with P alone, no chain of bonds joined the silica to the hafnia in 3 of 16 cells. The shift of such a cell is that of two separate faces with the oxide between them, and not of a bonded gate stack.", "check_against_measurements": "This method missed its check: for six elements, differences between mean shifts were 0.32 V off, where 0.25 was allowed and predicting no change gives 0.44. That supports a large change's direction, and not its size. The other quantities are unchecked. No measured shift was compared for P. No measured shift was compared for Zr.", "limits": "There is no silicon channel, gate metal or fixed charge, and the layer was put at the interface by hand. The potentials have no explicit long-range electrostatics. PET-MAD's energies favour large dipoles more than r²SCAN's do, so it probably exaggerates differences between layers. The slab's free faces can set its gap. The melt's height is fixed by an assumed volume for each oxide, which the added thickness mostly repeats.", "note": "This is one small glass. Its step scatters from glass to glass by 0.6 to 1.2 V, depending on the layer, so only the mean of many is a prediction. A state's shares are as the DFT code divides it among the atoms, and another division would give other shares.", "zero_of_the_shifts": "The blank only adds HfO₂ to HfO₂, which should shift nothing, yet its vacuum step lies 0.26 ± 0.05 V from that of the stack with no layer, for an unknown cause. So the zero of these shifts is unsure by about that much, and those from the blank were mostly more negative than the measured ones.", "threshold_shift_of_all_cells_V": {"mean": -0.471, "standard_error": 0.108, "cells": 128, "mean_from_the_stack_with_no_layer": -0.206}, "r2SCAN": {"vacuum_step_hafnia_less_silica_eV": -1.794, "slab_gap_eV": 3.699, "highest_filled_state_shares": {"O": 0.94, "Si": 0.0, "Hf": 0.01, "Zr": 0.01, "P": 0.04}, "lowest_empty_state_shares": {"O": 0.37, "Si": 0.0, "Hf": 0.62, "Zr": 0.0, "P": 0.0}, "threshold_shift_V": 0.202, "largest_force_left_eV_per_angstrom": 0.093, "dopants": {"P": {"effective_coordination_number": 3.9, "oxygen_bond_angstrom": 1.538, "share_of_its_oxygens_on_Si": 0.04, "share_of_its_oxygens_on_Hf": 0.65}, "Zr": {"effective_coordination_number": 4.96, "oxygen_bond_angstrom": 2.075, "share_of_its_oxygens_on_Si": 0.1, "share_of_its_oxygens_on_Hf": 0.4}}, "Si_O_Si_bridges": 47, "oxygens_on_one_Si": 2, "O_O_bonds": 0}, "structure_from_the_learned_potentials": {"cell_angstrom": [10.5, 10.5, 30.0], "elements": "O O O Si O Si O Si O O O Si Si O Si O Si O O Si O O O Si Si O O O Si Si O Si O Si O Si O Si O Si O O Si O Si O O O O Si O O O O O O O O O O Si O Si O Si O O O O O Si O O O O O Hf O Hf Hf Hf Hf O O O O Hf O O Hf O O Hf O O Hf O O Hf O O O Hf O O O O Hf O Hf Hf O O O Hf O Hf O Hf O Hf O O Hf O O O O O O O O O O Hf Hf O Hf O Hf O O Hf O Zr Zr P O O P O O P O O O P O O O O O O O O O O O P O P", "tags": "000101100101110000010110110111000110101010011011010010101100001101010001111121112211212122222212221121112121221222111212111222212112112122122112111111111111111111111111111", "positions_angstrom": [[5.747, 2.725, 7.606], [1.735, 3.892, 5.638], [0.318, 4.396, 7.784], [6.256, 3.058, 9.105], [6.294, 5.914, 7.466], [4.726, 3.67, 11.624], [1.326, 3.899, 10.254], [0.259, 4.372, 6.157], [9.318, 0.576, 5.376], [7.81, 5.365, 12.186], [5.131, 6.697, 5.371], [9.577, 8.811, 11.082], [0.527, 4.951, 9.308], [0.694, 1.938, 11.982], [8.843, 1.992, 6.036], [10.344, 5.91, 5.754], [7.461, 5.685, 8.568], [9.013, 8.357, 6.016], [1.593, 8.544, 7.74], [6.546, 8.972, 11.123], [6.5, 4.325, 5.416], [5.52, 8.864, 9.878], [9.971, 10.051, 12.07], [5.953, 2.95, 6.017], [1.492, 7.98, 9.242], [5.154, 5.147, 12.216], [3.918, 0.04, 8.603], [9.664, 5.153, 10.178], [8.667, 6.083, 11.024], [4.185, 8.936, 8.989], [9.634, 3.344, 5.546], [9.035, 6.769, 6.218], [1.346, 0.962, 8.408], [1.484, 3.4, 11.806], [5.752, 2.519, 12.206], [6.416, 5.857, 5.837], [0.254, 8.698, 9.98], [2.049, 9.017, 6.258], [6.788, 1.772, 9.928], [10.226, 0.905, 8.439], [7.462, 6.479, 9.963], [4.352, 7.884, 7.709], [3.193, 3.701, 6.366], [1.305, 6.372, 9.244], [6.401, 6.106, 12.624], [0.735, 9.336, 5.4], [2.926, 8.394, 9.883], [3.796, 4.997, 16.373], [9.304, 1.963, 7.605], [6.834, 1.471, 11.542], [8.743, 6.346, 7.791], [9.842, 10.011, 7.713], [0.675, 4.264, 12.948], [4.4, 3.028, 5.453], [8.076, 9.064, 10.524], [3.531, 5.275, 6.847], [5.04, 3.707, 10.004], [3.14, 3.364, 11.981], [7.236, 1.981, 5.701], [2.794, 10.474, 6.365], [9.833, 9.723, 6.112], [7.792, 6.409, 5.263], [9.845, 1.108, 11.56], [8.394, 1.706, 12.05], [3.943, 6.858, 6.473], [9.765, 1.054, 9.954], [7.516, 4.09, 8.886], [9.472, 7.312, 11.72], [2.828, 7.73, 5.66], [3.059, 2.506, 7.488], [2.815, 0.906, 7.718], [6.393, 10.439, 11.823], [0.156, 0.075, 20.557], [10.011, 1.831, 18.515], [0.131, 7.906, 16.323], [8.76, 5.312, 20.781], [0.463, 5.564, 24.307], [3.886, 5.732, 18.98], [10.034, 6.241, 17.344], [0.262, 2.002, 20.373], [2.214, 8.229, 23.202], [7.462, 5.565, 24.307], [7.35, 1.272, 16.459], [8.443, 6.692, 18.331], [7.464, 6.817, 22.723], [0.582, 6.691, 19.07], [9.212, 8.228, 23.205], [4.23, 3.111, 19.092], [7.461, 4.093, 22.919], [5.709, 2.978, 23.209], [0.462, 9.344, 22.919], [9.211, 4.417, 24.734], [7.464, 0.313, 24.313], [7.46, 1.567, 22.731], [2.328, 5.548, 21.025], [0.462, 0.312, 24.313], [5.717, 9.666, 24.734], [2.212, 4.415, 24.737], [2.554, 4.206, 19.509], [9.076, 2.711, 21.103], [7.465, 9.346, 22.916], [5.617, 7.945, 21.033], [7.676, 6.939, 20.068], [5.799, 2.879, 21.13], [5.707, 1.609, 24.685], [1.245, 5.574, 15.767], [2.21, 6.857, 24.675], [0.214, 5.814, 20.842], [5.712, 6.86, 24.677], [3.961, 5.565, 24.305], [5.373, 4.461, 17.877], [3.959, 4.092, 22.917], [9.21, 9.664, 24.737], [9.214, 1.607, 24.685], [0.439, 8.858, 19.89], [7.004, 8.826, 19.28], [8.846, 2.52, 17.172], [2.21, 1.605, 24.688], [3.381, 10.221, 17.879], [5.71, 4.419, 24.731], [4.169, 1.643, 20.592], [6.363, 5.39, 19.674], [2.154, 8.192, 20.946], [2.21, 2.975, 23.212], [0.462, 6.816, 22.722], [3.962, 6.818, 22.722], [2.215, 9.663, 24.732], [6.554, 6.093, 14.265], [9.215, 6.858, 24.679], [7.354, 3.261, 18.468], [0.532, 4.073, 19.898], [0.462, 1.565, 22.73], [2.334, 2.667, 20.983], [10.118, 2.368, 15.336], [9.21, 2.977, 23.211], [3.686, 6.981, 20.546], [3.959, 1.566, 22.73], [5.715, 8.229, 23.203], [9.459, 7.845, 20.914], [3.964, 0.312, 24.312], [3.967, 9.345, 22.919], [5.529, 10.492, 20.551], [7.447, 3.728, 20.39], [0.462, 4.092, 22.92], [10.232, 4.269, 14.75], [1.518, 1.398, 15.465], [7.519, 5.379, 15.261], [5.38, 2.825, 16.603], [6.366, 7.648, 12.097], [0.255, 9.206, 17.086], [5.259, 0.565, 17.686], [2.092, 3.41, 15.238], [4.124, 10.139, 14.692], [2.902, 0.549, 14.291], [4.652, 9.297, 13.633], [4.428, 8.656, 19.116], [5.826, 1.37, 16.505], [5.255, 0.763, 15.167], [6.723, 5.314, 16.563], [8.031, 4.008, 14.772], [3.712, 9.446, 16.008], [9.699, 4.32, 16.95], [8.869, 6.157, 15.374], [9.73, 9.277, 18.218], [1.855, 4.122, 17.638], [2.462, 1.279, 17.088], [2.969, 0.43, 19.681], [1.58, 9.137, 17.981], [2.352, 4.565, 16.252], [0.275, 10.365, 16.119], [5.678, 9.132, 19.924]]}, "structure_after_r2SCAN": {"cell_angstrom": [10.5, 10.5, 30.0], "elements": "O O O Si O Si O Si O O O Si Si O Si O Si O O Si O O O Si Si O O O Si Si O Si O Si O Si O Si O Si O O Si O Si O O O O Si O O O O O O O O O O Si O Si O Si O O O O O Si O O O O O Hf O Hf Hf Hf Hf O O O O Hf O O Hf O O Hf O O Hf O O Hf O O O Hf O O O O Hf O Hf Hf O O O Hf O Hf O Hf O Hf O O Hf O O O O O O O O O O Hf Hf O Hf O Hf O O Hf O Zr Zr P O O P O O P O O O P O O O O O O O O O O O P O P", "tags": "000101100101110000010110110111000110101010011011010010101100001101010001111121112211212122222212221121112121221222111212111222212112112122122112111111111111111111111111111", "positions_angstrom": [[5.747, 2.725, 7.606], [1.735, 3.892, 5.638], [0.318, 4.396, 7.784], [6.269, 3.052, 9.096], [6.294, 5.914, 7.466], [4.744, 3.665, 11.59], [1.346, 3.857, 10.189], [0.259, 4.372, 6.157], [9.318, 0.576, 5.376], [7.827, 5.35, 12.149], [5.131, 6.697, 5.371], [9.595, 8.813, 11.075], [0.55, 4.953, 9.293], [0.723, 1.934, 11.992], [8.843, 1.992, 6.036], [10.344, 5.91, 5.754], [7.461, 5.685, 8.568], [9.013, 8.357, 6.016], [1.593, 8.544, 7.74], [6.575, 8.988, 11.099], [6.5, 4.325, 5.416], [5.544, 8.884, 9.858], [9.978, 10.056, 12.068], [5.953, 2.95, 6.017], [1.515, 7.977, 9.243], [5.163, 5.153, 12.154], [3.918, 0.04, 8.603], [9.694, 5.159, 10.171], [8.692, 6.089, 11.004], [4.198, 8.941, 8.985], [9.634, 3.344, 5.546], [9.035, 6.769, 6.218], [1.346, 0.962, 8.408], [1.517, 3.391, 11.74], [5.777, 2.527, 12.182], [6.416, 5.857, 5.837], [0.283, 8.697, 9.988], [2.049, 9.017, 6.258], [6.814, 1.768, 9.909], [10.226, 0.905, 8.439], [7.477, 6.485, 9.955], [4.352, 7.884, 7.709], [3.193, 3.701, 6.366], [1.336, 6.368, 9.238], [6.415, 6.105, 12.555], [0.735, 9.336, 5.4], [2.948, 8.388, 9.882], [3.858, 4.947, 16.167], [9.304, 1.963, 7.605], [6.871, 1.486, 11.523], [8.743, 6.346, 7.791], [9.842, 10.011, 7.713], [0.7, 4.316, 12.816], [4.4, 3.028, 5.453], [8.104, 9.066, 10.493], [3.531, 5.275, 6.847], [5.045, 3.694, 9.976], [3.162, 3.35, 11.936], [7.236, 1.981, 5.701], [2.794, 10.474, 6.365], [9.833, 9.723, 6.112], [7.792, 6.409, 5.263], [9.863, 1.112, 11.559], [8.424, 1.737, 12.04], [3.943, 6.858, 6.473], [9.784, 1.059, 9.957], [7.516, 4.09, 8.886], [9.478, 7.317, 11.718], [2.828, 7.73, 5.66], [3.059, 2.506, 7.488], [2.815, 0.906, 7.718], [6.454, 10.452, 11.807], [0.167, -0.001, 20.308], [10.061, 1.789, 18.27], [0.238, 7.864, 16.037], [8.826, 5.234, 20.568], [0.521, 5.469, 24.071], [3.942, 5.638, 18.76], [10.044, 6.267, 17.138], [0.303, 1.926, 20.128], [2.272, 8.133, 22.966], [7.52, 5.47, 24.071], [7.422, 1.244, 16.195], [8.478, 6.653, 18.173], [7.522, 6.722, 22.488], [0.649, 6.635, 18.835], [9.27, 8.133, 22.969], [4.296, 3.023, 18.874], [7.519, 3.998, 22.684], [5.768, 2.882, 22.973], [0.52, 9.248, 22.684], [9.269, 4.322, 24.498], [7.522, 0.217, 24.077], [7.518, 1.471, 22.496], [2.385, 5.478, 20.8], [0.52, 0.216, 24.078], [5.775, 9.57, 24.499], [2.27, 4.32, 24.501], [2.61, 4.118, 19.296], [9.131, 2.631, 20.868], [7.523, 9.251, 22.68], [5.666, 7.866, 20.8], [7.715, 6.867, 19.91], [5.857, 2.784, 20.903], [5.765, 1.514, 24.45], [1.307, 5.512, 15.631], [2.269, 6.762, 24.439], [0.274, 5.744, 20.602], [5.77, 6.765, 24.441], [4.019, 5.469, 24.069], [5.421, 4.37, 17.68], [4.017, 3.996, 22.681], [9.268, 9.568, 24.502], [9.272, 1.512, 24.45], [0.494, 8.797, 19.632], [7.073, 8.768, 19.079], [8.894, 2.509, 16.949], [2.268, 1.51, 24.452], [3.467, 10.155, 17.609], [5.768, 4.324, 24.495], [4.223, 1.555, 20.358], [6.404, 5.318, 19.518], [2.209, 8.117, 20.696], [2.268, 2.879, 22.976], [0.52, 6.721, 22.486], [4.021, 6.722, 22.486], [2.273, 9.567, 24.497], [6.55, 6.079, 14.196], [9.273, 6.763, 24.443], [7.382, 3.201, 18.258], [0.597, 4.002, 19.68], [0.52, 1.469, 22.494], [2.39, 2.571, 20.754], [10.168, 2.385, 15.161], [9.268, 2.881, 22.975], [3.738, 6.897, 20.309], [4.017, 1.47, 22.494], [5.773, 8.133, 22.967], [9.53, 7.773, 20.69], [4.022, 0.217, 24.077], [4.025, 9.249, 22.683], [5.564, 10.402, 20.333], [7.5, 3.656, 20.18], [0.52, 3.996, 22.684], [10.266, 4.287, 14.597], [1.574, 1.373, 15.202], [7.548, 5.365, 15.149], [5.436, 2.766, 16.348], [6.412, 7.647, 12.052], [0.343, 9.156, 16.814], [5.345, 0.498, 17.422], [2.17, 3.377, 14.997], [4.175, 10.096, 14.428], [2.97, 0.526, 14.044], [4.646, 9.248, 13.347], [4.497, 8.584, 18.864], [5.899, 1.316, 16.24], [5.343, 0.686, 14.904], [6.782, 5.301, 16.462], [8.055, 3.99, 14.675], [3.788, 9.379, 15.737], [9.731, 4.329, 16.808], [8.888, 6.163, 15.213], [9.803, 9.177, 17.938], [1.958, 3.958, 17.416], [2.565, 1.204, 16.794], [3.033, 0.362, 19.409], [1.657, 9.098, 17.72], [2.423, 4.489, 16.052], [0.342, 10.336, 15.873], [5.734, 9.052, 19.692]]}, "run_times": ["melt and quench of 2 cells with the learned potential PET-MAD, 64 runs (171 atoms): 2,041 to 5,690 s each on 4 vCPUs (AMD EPYC, Intel Xeon).", "r²SCAN relaxation, 128 runs (171 atoms): 149 to 889 s each on 16 vCPUs (AMD EPYC, Intel Xeon).", "HSE06 single point, 4 runs (171 atoms): 454 to 640 s each on 16 vCPUs (AMD EPYC, Intel Xeon)."]}